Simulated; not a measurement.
{"formula": "Ba2AuHfSe5", "space_group": "Cmc2_1", "property": "plasma frequency and Fermi velocity", "method": {"name": "r²SCAN+rVV10", "program": "The DFT code and BoltzTraP2 26.3.1", "known_error": "In our tests on 28 metals, its plasma frequencies missed the measured ones by 13% in the median and were mostly too high, most of all in the magnets Fe and FeSn, at 1.7 and 2.6 times the measured."}, "notes": ["BoltzTraP2 interpolated the bands from 204 irreducible k-points. The sums over the Fermi surface are at 300 K, without spin–orbit coupling. The plasma frequency is Drude's, unscreened. All electrons are taken to have one mean free path λ, which isn't calculated. Correlations that make electrons heavier are left out."], "structure": {"cell": {"a": 4.019, "b": 19.348, "c": 12.936}, "sites": [["Ba", "4a", 0, 0.123, 0], ["Ba", "4a", 0, 0.1235, 0.3904], ["Au", "4a", 0, 0.4598, 0.1147], ["Hf", "4a", 0, 0.2155, 0.6954], ["Se", "4a", 0, 0.0726, 0.7209], ["Se", "4a", 0, 0.291, 0.0547], ["Se", "4a", 0, 0.2924, 0.334], ["Se", "4a", 0, 0.3494, 0.6962], ["Se", "4a", 0, 0.498, 0.4363]], "relaxed_in": "r²SCAN+rVV10", "starting_structure": "a calculated one from the Alexandria database"}, "values": {"plasma_frequency_eV": 1.39, "rms_fermi_velocity_1e5_m_per_s": 3.35, "resistivity_times_mean_free_path_1e-16_ohm_m2": 90.8, "lowest_plasma_frequency_eV": 0.34, "highest_plasma_frequency_eV": 2.25, "resistivity_times_mean_free_path_along_best_axis_1e-16_ohm_m2": 37.6, "resistivity_times_mean_free_path_along_worst_axis_1e-16_ohm_m2": 727}, "ground_state": {"method": "r²SCAN+rVV10", "program": "dft", "energy_above_hull_meV_per_atom": 77, "magnetic_order": "none"}, "notes_on_the_results": {"notes": ["The plasma frequency is 2.25 eV along a, 0.79 along c and 0.34 along b, with a root mean square of 1.39. On their own k-mesh, these sums have 0.19 states per eV and atom at the Fermi level.", "The resistivity times λ is 37.6 × 10⁻¹⁶ Ω m² along a, 197 along c and 727 along b, with a harmonic mean of 90.8."]}, "run_times": {"this_property": ["r²SCAN+rVV10 single point with band energies, 5 runs (18 atoms, 80 k-points): from 41 s (bands at 34 k-points) to 2.2 min (bands at 320 k-points) on 16 vCPUs, summing to 7.0 min.", "BoltzTraP2, band interpolation and Boltzmann transport, 3 runs (18 atoms, 4 bands): from 2 s (204 irreducible k-points) to 3 s (102 irreducible k-points) on 4 vCPUs (AMD EPYC), summing to 8 s.", "Together these used 1.9 vCPU-hours."]}}